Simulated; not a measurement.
{"formula": "Na3GaCr2Se6", "space_group": "C2/m", "property": "orbital make-up of the electronic states", "method": {"name": "r²SCAN, with Löwdin's projections of the states", "program": "our DFT code", "known_error": "In our tests on 61 crystals, our DFT code and VASP agreed within 0.05 eV on a centre and 1 point on a share nine times in ten, but another choice of orbitals often changes a share by 10 to 60% of itself, and typically moves a centre by 0.1 eV, or by 0.3 for an early metal's d and 0.7 for a metal's p."}, "notes": ["Our DFT code projects the states on free atoms' orbitals, made orthogonal by Löwdin's method, and our own script averages over energy, so counts and shares are approximate.", "A shell's centre is the mean energy of the middle 80% of its filled states, over all its element's atoms, and its marks are the means around their 10% and 90% points. Its count includes its share of the bonds, so a formally empty shell has one too.", "Energies are from the valence-band top, and states are counted down to −17 eV. A shell may have gaps between its marks, so its centre is a mean and needn't be a level. Weight in a distant band can pull a mark far out, and the centre too.", "The shares of the highest filled and the lowest empty state are means over any states that are degenerate with them. Those within 0.3 eV can differ, since a flatter band nearby can outweigh that state.", "The rest of the states lies in shells that aren't named, such as most elements' outer s, or in no orbital, as between the atoms. Most metals' empty p shells aren't projected on, so their neighbours' counts and shares take in part of that weight.", "These states are calculated without spin–orbit coupling, which would split Se 4p.", "The remaining notes are on the crystal's structure and ground state.", "r²SCAN can choose the wrong magnetic order, or give one to a crystal that really has none."], "caution": "The crystal's structure or ground state is in some doubt; see the notes after the results.", "values": {"filled_shells": {"Ga 4s": {"electrons_per_atom": 1.0, "centre_eV": -6.72, "lower_mark_eV": -13.2, "upper_mark_eV": -3.8}, "Ga 4p": {"electrons_per_atom": 1.7, "centre_eV": null, "lower_mark_eV": null, "upper_mark_eV": -1.6}, "Cr 3d": {"electrons_per_atom": 4.7, "centre_eV": -1.92, "lower_mark_eV": -4.1, "upper_mark_eV": -0.8}, "Se 4p": {"electrons_per_atom": 4.8, "centre_eV": -2.34, "lower_mark_eV": -4.4, "upper_mark_eV": -0.6}}, "shares_within_0.3_eV_of_the_valence_band_top_percent": {"Se 4p": 88, "Cr 3d": 8, "Ga 4p": 2, "the rest": 2}, "shares_within_0.3_eV_of_the_conduction_band_bottom_percent": {"Cr 3d": 44, "Se 4p": 27, "Ga 4s": 17, "Ga 4p": 1, "the rest": 12}, "shares_of_the_highest_filled_state_percent": {"Se 4p": 96, "Ga 4p": 2, "the rest": 2}, "shares_of_the_lowest_empty_state_percent": {"Cr 3d": 38, "Ga 4s": 33, "Se 4p": 20, "the rest": 9}, "other_spins_edge_below_the_valence_band_top_eV": 0.08, "other_spins_edge_above_the_conduction_band_bottom_eV": 0.16, "top_and_bottom_have_opposite_spins": true}, "structure": {"cell": {"a": 6.536, "b": 11.317, "c": 7.153, "beta": 107.73}, "sites": [["Na", "2a", 0, 0, 0], ["Na", "4g", 0, 0.334, 0], ["Ga", "2d", 0, 0.5, 0.5], ["Cr", "4h", 0, 0.1668, 0.5], ["Se", "4i", 0.2301, 0, 0.7039], ["Se", "8j", 0.2367, 0.3311, 0.7036]], "relaxed_in": "r²SCAN", "starting_structure": "a calculated one from the Alexandria database"}, "ground_state": {"method": "r²SCAN", "program": "our DFT code", "energy_above_hull_meV_per_atom": 43, "magnetic_order": "ferromagnetic", "kind_of_order_is_decided_in_this_method": false}, "notes_on_the_results": {"notes": ["Part of Ga 4p lies far down, among the s bands, which pull its lower mark down to −12.8 eV, and can pull its centre too, which comes out at −6.20 eV, so neither is given as a value.", "The remaining notes are on the crystal's structure and ground state.", "The magnetic order is undecided, since the lowest states are too close to rank with confidence.", "Without a U, the gap in r²SCAN of a compound with moments on an open d shell can be several times too narrow."]}, "run_times": {"this_property": ["Our DFT code, r²SCAN single point with density of states (12 atoms, 100 k-points, 800-point k-mesh for the density of states, spin-polarised): 1.9 min on 16 vCPUs (Intel Xeon)."]}}